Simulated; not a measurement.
{"formula": "Nb15Mo", "space_group": "Cmmm", "property": "relaxed structure and formation energy", "method": {"name": "r²SCAN", "program": "dft", "known_error": "On alloys and other crystals with few anions or none in our tests, it missed measured formation enthalpies by 0.05 eV per atom and volumes by 1.5% on average. Its competing phases and elements may have used any of our builds. Put on one zero, their energies agreed within 0.13 meV per atom in nine of ten, but about one magnetic run in fifty ended in another state."}, "notes": ["A learned potential took the relaxation's first steps, and DFT finished it. No distortion of lower symmetry was looked for, except any that an order of spins or orbitals brings, so the crystal may be unstable against one.", "The hull is built from a list of measured and predicted phases of these elements, in the same method. Most of those were relaxed by a learned potential and then loosely by DFT, which in a few left the potential's cell as it was.", "In our tests the cohesive energies of 22 transition metals missed by 0.4 eV per atom on average, and a compound carries its elements' errors in proportion.", "The states at the Fermi level are averaged over about 0.1 eV.", "A label such as Nb1 counts that element's sites, in the structure's order.", "The formation energy is relative to bcc Nb and bcc Mo.", "Our list of phases has no other structure of this formula, so none was compared."], "values": {"formation_energy_eV_per_atom": -0.013, "energy_above_hull_meV_per_atom": 6, "cohesive_energy_eV_per_atom": 6.39, "band_gap_eV": 0.0, "states_at_fermi_level_per_eV_per_atom": 1.3, "unenhanced_sommerfeld_coefficient_mJ_per_K2_per_mol_of_atoms": 3.06, "density_g_per_cm3": 8.66, "volume_Å3_per_atom": 17.84, "magnetic_order": "none", "dimensions_of_bonding": 3, "is_polar": false, "nearest_neighbours_Å": {"Nb–Mo": 2.79, "Nb–Nb": 2.82}, "neighbours": {"Nb1, Nb2 and Nb4": "14 Nb (8 at 2.84 to 2.91 and 6 at 3.28 to 3.34 Å)", "Nb3": "12 Nb (4 at 2.82, 4 at 2.85 and 4 at 3.30 Å) and 2 Mo at 3.29 Å", "Nb5": "2 Mo at 2.85 Å and 12 Nb (6 at 2.85 to 2.86 and 6 at 3.25 to 3.29 Å)", "Nb6": "13 Nb (8 at 2.84 to 2.86 and 5 at 3.28 to 3.30 Å) and 1 Mo at 3.31 Å", "Nb7": "1 Mo at 2.79 Å and 13 Nb at 2.82 to 3.34 Å", "Mo": "14 Nb (8 at 2.79 to 2.85 and 6 at 3.29 to 3.31 Å)"}, "lowest_mixture_of_other_formulas": [{"formula": "Nb", "share_of_atoms": 0.812}, {"formula": "Nb2Mo", "space_group": "I4/mmm", "share_of_atoms": 0.188, "formation_energy_eV_per_atom": -0.1, "structure_is_from": "Alexandria"}], "energy_above_that_mixture_meV_per_atom": 6}, "structure": {"cell": {"a": 6.582, "b": 9.315, "c": 9.313}, "sites": [["Nb", "2a", 0, 0, 0], ["Nb", "2b", 0.5, 0, 0], ["Nb", "2c", 0.5, 0, 0.5], ["Nb", "4e", 0.25, 0.25, 0], ["Nb", "4f", 0.25, 0.25, 0.5], ["Nb", "8n", 0, 0.2511, 0.2486], ["Nb", "8o", 0.2463, 0, 0.2564], ["Mo", "2d", 0, 0, 0.5]], "relaxed_in": "r²SCAN", "before_relaxation": {"source": "a guess, made by putting other elements into another crystal's structure, and relaxing or resizing it with learned potentials", "space_group": "Cmmm", "cell": {"a": 6.63, "b": 9.341, "c": 9.338}, "sites": [["Nb", "2a", 0, 0, 0], ["Nb", "2b", 0.5, 0, 0], ["Nb", "2c", 0.5, 0, 0.5], ["Nb", "4e", 0.25, 0.25, 0], ["Nb", "4f", 0.25, 0.25, 0.5], ["Nb", "8n", 0, 0.2515, 0.2502], ["Nb", "8o", 0.2452, 0, 0.256], ["Mo", "2d", 0, 0, 0.5]]}}, "notes_on_the_results": {"notes": ["The relaxed crystal is itself among the listed phases, one built by analogy with a form of Ta₁₄NbMo.", "No lower state came from starting with parallel or opposed spins."]}, "run_times": {"relaxation_and_ground_state": ["The learned potential PET-MAD, first guess at the structure, which DFT may not use (16 atoms): 10 s on 4 vCPUs (AMD EPYC).", "r²SCAN single point, 2 runs (16 atoms): 15 s (108 k-points, light settings) and 21 s (32 k-points, spin-polarised) on 4 vCPUs (AMD EPYC).", "r²SCAN single point, 20 runs (16 atoms): from 9 s to 27 s (both of those: 108 k-points, spin-polarised, light settings) on 16 vCPUs (AMD EPYC), summing to 4.2 min.", "r²SCAN relaxation, 2 runs (16 atoms, 5 steps): 12 s (144 k-points) and 37 s (800 k-points) on 16 vCPUs (AMD EPYC).", "r²SCAN single point with band energies (16 atoms, 144 k-points, bands at 140 k-points): 11 s on 16 vCPUs (AMD EPYC).", "Together these used 86 vCPU-minutes."]}}